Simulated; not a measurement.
{"material": "amorphous Ta₂O₅", "defect": "H in place of O", "method": "These results are calculated by density functional theory, in the hybrid HSE06 unless a key names another functional. The film is modelled by 6 periodic cells, with no surface, which were chosen from 8 for a low energy and a wide gap. First the learned potential PET-MAD-S 1.6 quenched them from the melt at about 70 K/ps, with springs to keep hot anions from pairing. r²SCAN then aged each by keeping whichever of over 100 local disturbances lowered it, and r²SCAN+rVV10 relaxed it to zero stress. Plain r²SCAN then relaxed its atoms once more. Each site is a random O atom of a cell. The film only relaxes about the defect, and isn't melted or annealed with it, so an impurity that was there during growth may be bonded otherwise. Our plane-wave PAW DFT code relaxed each charge at fixed volume and spin, first in r²SCAN (500 eV) from distorted starts and from the neighbouring charges' structures, and then in HSE06 (450 eV) from the best of those, at Γ. Spin–orbit coupling and zero-point motion are left out. Charged cells have Kumagai and Oba's correction, and vertical levels that of Gake et al., both in our own code, with the film's dielectric constants from perturbation theory in r²SCAN, at Γ in one to three of its cells.", "known_error": "In our tests, mostly on vacancies, H and main-group guests in oxides and nitrides, a site's thermodynamic level in HSE06 moved by 0.05 eV in VASP at the same structures (root mean square), by 0.2 in a cell four times as large, and by 0.2 with 60% more starts, which moved a mean of six sites by 0.1. Most hardly moved, and a few by 1 eV or more. Those starts moved HSE06's vertical levels by 0.4 eV, and formation energies in both HSE06 and r²SCAN by 0.2, apart from two sites in Si₃N₄. Where we compared them, HSE06's gaps of such cells lay from about 1.5 eV under measured ones (SiO₂ and AlN) to about 1 over (Nb₂O₅), so whether a level near an edge is in a real film's gap isn't settled.", "check_against_measurements": "In HSE06, eleven vertical levels in amorphous oxides were 0.9 eV from measured absorption, photoemission and detrapping energies (root mean square), which misses our bar of 0.6, though an absorption also has the attraction that these leave out. The error in a change was 1.2 eV, against 2.1 for predicting none. HSE06's thermodynamic levels in two silicate glasses failed against redox potentials in melts: under 80% of pairs were in order, and changes were worse than predicting none. A melt compensates each charge and these cells don't, and the errors follow the defect's charge, by about 1 eV for each unit.", "definitions": "A level is the Fermi level at which two relaxed charges are equal in energy, whatever barrier lies between them. A vertical level keeps the atoms of its first charge, and has no attraction between electron and hole. Each method's edges are its own highest filled and lowest empty levels of the same cell with nothing added. They can be tail states, and they and the film's own traps can lie on the miscoordinated atoms that a fast quench leaves. U is the level at which a charge gains an electron less that at which it loses one. It is given only at sites where every carrier is on or beside the defect, so its mean needn't be the difference of the mean levels. A carrier counts as spread if under about half of it lies in a sphere of 15 atoms' volume. So small a cell can't hold a shallow, hydrogen-like state. A state with no unpaired electron is spin-restricted. Each method has its own state of each charge, which is the lowest that it found, except that one with a spread carrier has to be 0.7 eV lower to count, and one with a carrier trapped elsewhere 0.5 eV. Charges that weren't tried can be lower, as the film itself can trap further carriers. A bond is any contact within 0.45 Å of the covalent radii's sum that no third atom bridges at over 80°. Formation energies have the Fermi level at the method's own valence edge, and exchange atoms with H₂ molecules and O₂ molecules. They leave out what the glass itself gained, where undoing the defect shows a gain.", "charges_tried": ["+1", "0", "−1"], "sites": 6, "levels": [{"charges": "+1/0", "above_valence_edge_in_hse06_ev": {"mean": 4.35, "standard_deviation": 0.29, "sites": 6}, "below_conduction_edge_in_hse06_ev": {"mean": 0.53, "standard_deviation": 0.28, "sites": 6}, "above_valence_edge_by_site_in_hse06_ev": [4.52, 4.33, 4.39, 4.59, 4.51, 3.79], "above_valence_edge_where_all_carriers_are_on_or_beside_the_defect_in_hse06_ev": {"mean": 4.36, "standard_deviation": 0.32, "sites": 5}, "above_valence_edge_in_r2scan_ev": {"mean": 3.59, "standard_deviation": 0.3, "sites": 6}, "notes_on_hse06": ["At 5 of the 6 sites the spin changes on the atoms beside the H, and hardly on the H itself.", "At 1 of the 6 sites a carrier lies mainly on the film's atoms beyond the defect's first neighbours at charge 0, in a trap that the film has anyway or that the defect made."]}, {"charges": "0/−1", "above_valence_edge_in_hse06_ev": {"mean": 4.49, "standard_deviation": 0.45, "sites": 6}, "below_conduction_edge_in_hse06_ev": {"mean": 0.39, "standard_deviation": 0.41, "sites": 6}, "above_valence_edge_by_site_in_hse06_ev": [4.2, 4.07, 4.63, 4.98, 4.06, 5.02], "above_valence_edge_where_all_carriers_are_on_or_beside_the_defect_in_hse06_ev": {"mean": 4.56, "standard_deviation": 0.51, "sites": 4}, "above_valence_edge_in_r2scan_ev": {"mean": 3.65, "standard_deviation": 0.3, "sites": 6}, "notes_on_hse06": ["At 4 of the 6 sites the spin changes on the atoms beside the H, and hardly on the H itself.", "At 1 of the 6 sites a carrier lies mainly on the film's atoms beyond the defect's first neighbours at charge 0 and −1, in a trap that the film has anyway or that the defect made.", "At 1 of the 6 sites a carrier lies mainly on the film's atoms beyond the defect's first neighbours at charge −1, in a trap that the film has anyway or that the defect made.", "At 1 of the 6 sites it lies above the conduction edge, so charge −1 is at best metastable."]}, {"charges": "+1/−1", "above_valence_edge_in_hse06_ev": {"mean": 4.42, "standard_deviation": 0.21, "sites": 6}, "below_conduction_edge_in_hse06_ev": {"mean": 0.46, "standard_deviation": 0.16, "sites": 6}, "above_valence_edge_by_site_in_hse06_ev": [4.36, 4.2, 4.51, 4.78, 4.28, 4.41], "above_valence_edge_where_all_carriers_are_on_or_beside_the_defect_in_hse06_ev": {"mean": 4.46, "standard_deviation": 0.22, "sites": 4}, "above_valence_edge_in_r2scan_ev": {"mean": 3.62, "standard_deviation": 0.13, "sites": 6}, "notes_on_hse06": ["At 2 of the 6 sites a carrier lies mainly on the film's atoms beyond the defect's first neighbours at charge −1, in a trap that the film has anyway or that the defect made."]}], "vertical_levels": [{"from_charge": "+1", "to_charge": "0", "above_valence_edge_in_hse06_ev": {"mean": 4.72, "sites": 1}, "below_conduction_edge_in_hse06_ev": {"mean": 0.16, "sites": 1}, "above_valence_edge_by_site_in_hse06_ev": [null, null, null, null, null, 4.72], "notes_on_hse06": ["At 5 of the 6 sites there is no value, as a carrier lay away from the defect, the orbital nearest the gap wasn't the defect's, the changed state wasn't found on it, or a calculation failed. The mean leaves such sites out."]}, {"from_charge": "0", "to_charge": "+1", "above_valence_edge_in_hse06_ev": {"mean": 3.43, "standard_deviation": 0.47, "sites": 5}, "below_conduction_edge_in_hse06_ev": {"mean": 1.46, "standard_deviation": 0.44, "sites": 5}, "above_valence_edge_by_site_in_hse06_ev": [3.75, null, 3.53, 3.93, 3.17, 2.77], "notes_on_hse06": ["At 1 of the 6 sites there is no value, as a carrier lay away from the defect, the orbital nearest the gap wasn't the defect's, the changed state wasn't found on it, or a calculation failed. The mean leaves such sites out."]}, {"from_charge": "−1", "to_charge": "0", "above_valence_edge_in_hse06_ev": {"mean": 3.76, "standard_deviation": 0.82, "sites": 3}, "below_conduction_edge_in_hse06_ev": {"mean": 1.18, "standard_deviation": 0.74, "sites": 3}, "above_valence_edge_by_site_in_hse06_ev": [null, null, null, 4.57, 2.93, 3.78], "notes_on_hse06": ["At 3 of the 6 sites there is no value, as a carrier lay away from the defect, the orbital nearest the gap wasn't the defect's, the changed state wasn't found on it, or a calculation failed. The mean leaves such sites out."]}], "u_by_charge_in_hse06_ev": {"0": {"mean": 0.21, "standard_deviation": 0.77, "sites": 4}}, "states_in_hse06": [{"charge": "+1", "sites_where_it_is_the_lowest_of_the_charges_tried_somewhere_in_the_gap": 6, "sites_by_unpaired_electrons": {"0": 6}, "bonds_of_the_added_H": {"Ta": {"mean_number": 2.0, "mean_length_angstrom": 1.98}}, "formation_energy_in_hse06_ev": {"mean": 0.71, "standard_deviation": 0.39, "sites": 6}, "formation_energy_in_r2scan_ev": {"mean": 1.68, "standard_deviation": 0.37, "sites": 6}}, {"charge": "0", "sites_by_where_its_carriers_lie": {"on or beside the defect": 5, "some trapped elsewhere in the film": 1}, "sites_where_it_is_the_lowest_of_the_charges_tried_somewhere_in_the_gap": 3, "sites_by_unpaired_electrons": {"1": 6}, "sites_by_element_with_most_spin": {"Ta": 6}, "the_guests_spin_and_bonds_are_of": "the 5 of these sites with no carrier elsewhere", "spin_on_the_added_H_where_the_state_has_unpaired_electrons": {"mean": 0.08, "standard_deviation": 0.02, "sites": 5}, "bonds_of_the_added_H": {"Ta": {"mean_number": 2.4, "mean_length_angstrom": 2.03}}, "formation_energy_in_hse06_ev": {"mean": 5.07, "standard_deviation": 0.36, "sites": 6}, "formation_energy_in_r2scan_ev": {"mean": 5.27, "standard_deviation": 0.27, "sites": 6}}, {"charge": "−1", "sites_by_where_its_carriers_lie": {"on or beside the defect": 4, "some trapped elsewhere in the film": 2}, "sites_where_it_is_the_lowest_of_the_charges_tried_somewhere_in_the_gap": 5, "sites_by_unpaired_electrons": {"0": 6}, "the_guests_spin_and_bonds_are_of": "the 4 of these sites with no carrier elsewhere", "bonds_of_the_added_H": {"Ta": {"mean_number": 2.0, "mean_length_angstrom": 1.94}}, "formation_energy_in_hse06_ev": {"mean": 9.56, "standard_deviation": 0.6, "sites": 6}, "formation_energy_in_r2scan_ev": {"mean": 8.92, "standard_deviation": 0.42, "sites": 6}}], "film": {"cells": 6, "atoms_in_a_cell": {"O": 75, "Ta": 30}, "atoms_of_all_its_cells_by_number_of_bonds_in_r2scan": {"O": {"2": 305, "3": 144, "4": 1}, "Ta": {"4": 2, "5": 50, "6": 109, "7": 18, "8": 1}}, "density_in_r2scan_rvv10_g_per_cm3": 7.66, "static_dielectric_constant_in_r2scan": 22.49, "electronic_dielectric_constant_in_r2scan": 4.44, "gap_in_hse06_ev": 4.88, "gap_in_r2scan_ev": 3.78, "cells_found_to_trap_one_hole_stably_with_nothing_added_in_hse06": "6 of 6", "level_of_that_hole_above_valence_edge_in_hse06_ev": {"mean": 1.01, "standard_deviation": 0.08, "sites": 6}, "cells_found_to_trap_one_electron_stably_with_nothing_added_in_hse06": "6 of 6", "level_of_that_electron_above_valence_edge_in_hse06_ev": {"mean": 4.6, "standard_deviation": 0.14, "sites": 6}}, "run_times": ["a batch of r²SCAN relaxations in our DFT code, 72 runs (105 atoms): 12 to 568 s each on 16 vCPUs (AMD EPYC).", "a batch of HSE06 relaxations in our DFT code, 34 runs (2 to 105 atoms): 13 to 1,144 s each on 16 vCPUs (AMD EPYC).", "a batch of HSE06 single points in our DFT code, 5 runs (105 atoms): 32 to 240 s each on 16 vCPUs (AMD EPYC)."]}